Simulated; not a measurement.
{"formula": "CePt3", "space_group": "Pm-3m", "property": "orbital make-up of the electronic states", "method": {"name": "r²SCAN, with Löwdin's projections of the states", "program": "our DFT code", "known_error": "In our tests on 61 crystals, our DFT code and VASP agreed within 0.05 eV on a centre and 1 point on a share nine times in ten, but another choice of orbitals often changes a share by 10 to 60% of itself, and typically moves a centre by 0.1 eV, or by 0.3 for an early metal's d and 0.7 for a metal's p."}, "notes": ["Our DFT code projects the states on free atoms' orbitals, made orthogonal by Löwdin's method, and our own script averages over energy, so counts and shares are approximate.", "A shell's centre is the mean energy of the middle 80% of its filled states, over all its element's atoms, and its marks are the means around their 10% and 90% points. Its count includes its share of the bonds, so a formally empty shell has one too.", "Energies are from the Fermi level, and states are counted down to −12 eV, or −17 for Ce 5d. A shell may have gaps between its marks, so its centre is a mean and needn't be a level. Weight in a distant band can pull a mark far out, and the centre too.", "Densities of states are of both spins, and are converged to about 5%, except beside narrow peaks and in dips. Those at the Fermi level are averaged over about 0.1 eV, so beside a steep edge they take in its tail.", "The rest of the states lies in shells that aren't named, such as most elements' outer s, or in no orbital, as between the atoms. Most metals' empty p shells aren't projected on, so their neighbours' counts and shares take in part of that weight.", "The d shell of Ce is wide enough to take in part of the neighbours' states, so its weight in the filled states and at the Fermi level can be too high.", "These states are calculated without spin–orbit coupling, which would split Ce 4f and Pt 5d.", "The remaining notes are on the crystal's structure and ground state.", "r²SCAN leaves the 4f electron of trivalent Ce at the Fermi level, which can make an insulator a metal. A partly filled 4f shell has several states in r²SCAN, and a calculation can end in one that is up to 0.1 eV per atom above the lowest."], "caution": "The crystal's structure or ground state is in some doubt; see the notes after the results.", "structure": {"cell": {"a": 4.146}, "sites": [["Ce", "1a", 0, 0, 0], ["Pt", "3c", 0, 0.5, 0.5]], "relaxed_in": "r²SCAN", "starting_structure": "a calculated one from the Materials Project"}, "values": {"filled_shells": {"Ce 5d": {"electrons_per_atom": 2.6, "centre_eV": -4.21, "lower_mark_eV": -6.2, "upper_mark_eV": -1.3}, "Ce 4f": {"electrons_per_atom": 1.0, "centre_eV": -2.13, "lower_mark_eV": -4.5, "upper_mark_eV": -0.2}, "Pt 5d": {"electrons_per_atom": 8.9, "centre_eV": -3.67, "lower_mark_eV": -5.6, "upper_mark_eV": -1.7}}, "states_at_the_fermi_level_per_eV_per_atom": null, "mean_states_per_eV_per_atom_in_ranges_from_the_fermi_level": {"−1.5 to 0 eV": 0.55, "−0.3 to 0 eV": 0.18, "0 to 0.3 eV": 6.09, "0 to 1.5 eV": 2.53}, "shares_at_the_fermi_level_percent": {"Ce 4f": 93, "Pt 5d": 4, "Ce 5d": 1, "the rest": 2}, "states_at_the_fermi_level_per_eV_per_atom_of_its_element": null}, "ground_state": {"method": "r²SCAN", "program": "our DFT code", "energy_above_hull_meV_per_atom": 0, "magnetic_order": "none"}, "notes_on_the_results": {"notes": ["No value is given for the states at the Fermi level, since the states vary too steeply with energy there for an average to describe them.", "Within 1.5 eV of the Fermi level the density of states, per eV and atom and averaged over about 0.1 eV, is highest (11.56) at +0.30 eV. It stays above half of that from +0.12 to +0.42 eV. Within 1.5 eV of the Fermi level it is lowest (0.081) at +1.05 eV.", "The remaining notes are on the crystal's structure and ground state.", "Learned potentials relaxed some other structures of this formula and put them higher, and DFT didn't calculate them, so one may still be lower."]}, "run_times": {"this_property": ["Our DFT code, r²SCAN single point with density of states (4 atoms, 9×9×9 k-mesh, 16×16×16 k-mesh for the density of states): 12 s on 4 vCPUs (Intel Xeon)."]}}